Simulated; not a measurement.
{"formula": "As4Se2S3", "space_group": "C2/c", "property": "band gap under pressure", "method": {"name": "r²SCAN+rVV10, from cells of slightly less and more volume with the shape and atoms relaxed, at 0 K", "program": "dft", "known_error": "In our tests of r²SCAN on nine mostly stiff crystals without moments, the gap's dE/d ln V was on average 1.0 eV from the measured one and its dE/dP 7 meV per GPa, though a soft crystal's error per GPa can be many times that."}, "notes": ["Its molecules, chains or layers are only weakly bound to one another, so the modulus, and any slope per GPa, is rough."], "caution": "Some of these results are doubtful; see the notes after them.", "values": {"gap_slope_with_pressure_meV_per_GPa": -54.3, "gap_slope_with_log_volume_eV": 1.01, "least_direct_gap_slope_with_log_volume_eV": 1.09, "hydrostatic_bulk_modulus_GPa": 18.6}, "structure": {"cell": {"a": 9.996, "b": 11.161, "c": 8.758, "beta": 109.2}, "sites": [["As", "8f", 0.1029, 0.0693, 0.1504], ["As", "8f", 0.1064, 0.4435, 0.4834], ["Se", "8f", 0.1782, 0.3725, 0.9019], ["S", "4e", 0, 0.3389, 0.25], ["S", "8f", 0.0788, 0.1266, 0.5742]], "relaxed_in": "r²SCAN+rVV10", "starting_structure": "a calculated one from the Alexandria database"}, "ground_state": {"method": "r²SCAN+rVV10", "program": "dft", "energy_above_hull_meV_per_atom": 93, "band_gap_eV": 0.88, "magnetic_order": "none"}, "notes_on_the_results": {"notes": ["With 2% less and more volume (steps of 0.02 in ln V), and the shape and atoms relaxed, the pressure changes by +0.40 and −0.35 GPa, which is a bulk modulus of 18.6 GPa. Each 1% of volume changes a by 0.24%, b by 0.38% and c by 0.32%, and the angles too.", "The r²SCAN+rVV10 gap changes by −21 meV when squeezed and by +19 meV when stretched, so dE/d ln V is 1.01 eV and dE/dP is −54.3 meV per GPa.", "The least direct gap changes by −22 meV when squeezed and by +22 meV when stretched, so its dE/d ln V is 1.09 eV and its dE/dP is −58.7 meV per GPa.", "In this method a strain lowers the structure's energy, so it is mechanically unstable, and these results are for it with its symmetry kept.", "The remaining notes are on the crystal's structure and ground state.", "At its size, the gap in r²SCAN+rVV10 is typically 20 to 40% too narrow, by our tests, and can be under half the real one."]}, "run_times": {"this_property": ["r²SCAN+rVV10 relaxation in a fixed cell, 9 runs (18 atoms, 100 k-points): from 15 s (1 step) to 56 s (7 steps) on 16 vCPUs (AMD EPYC), summing to 5.2 min.", "r²SCAN+rVV10 single point with band energies, 3 runs (18 atoms, bands at 51 k-points): from 16 s (63 k-points) to 18 s (45 k-points) on 16 vCPUs (AMD EPYC), summing to 50 s.", "Together these used 97 vCPU-minutes."]}}